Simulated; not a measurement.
{"formula": "Sc2Ru3Ga2", "space_group": "C2/m", "property": "optical response and colour of a metal", "method": {"name": "r²SCAN", "program": "dft", "known_error": "In our tests on 21 metals, its reflectance near 633 nm missed the measured one by 4 percentage points in the median, but by 19 to 28 in copper, TiN and AuAl₂, and in an earlier test by 38 in VN."}, "notes": ["The spectrum is that of independent particles, without local fields or spin–orbit coupling. The free electrons' damping isn't calculated, but taken as 0.1 eV. The transitions between bands are smeared by 0.1 eV, and their lifetimes, which would smooth peaks and dips, are left out.", "A reflectance is a flat surface's at normal incidence, and the colour is that of its mirror reflection in daylight. They and ε are means over polarisations. The film is free-standing and has that mean ε, and the sunlight is AM1.5G. The sphere is far smaller than the wavelength, and a value for a range is a mean over photon energy.", "The lowest plasmon is taken as the first energy at which ε₁ rises through zero with an ε₂ under 2, or under 5 if that zero is sharp. The strongest peak of energy loss can lie far higher. Over 8 eV ε₁ often grazes zero, so the plasmon can be many eV wide, and another zero could have counted. Its energy hasn't been tested against measurement."], "structure": {"cell": {"a": 8.067, "b": 4.346, "c": 6.441, "beta": 104.65}, "sites": [["Sc", "4i", 0.2997, 0, 0.8435], ["Ru", "2a", 0, 0, 0], ["Ru", "4i", 0.4019, 0, 0.3152], ["Ga", "4i", 0.1101, 0, 0.398]], "relaxed_in": "r²SCAN", "starting_structure": "a calculated one from the Alexandria database"}, "values": {"unscreened_plasma_energy_of_free_electrons_eV": 2.43, "least_unscreened_plasma_energy_over_polarisations_eV": 2.23, "polarisation_of_plasmon_and_onset": "in the direction in which the crystal conducts best", "lowest_plasmon_eV": 15.2, "interband_onset_eV": null, "reflectance_percent": {"450 nm": 48, "550 nm": 53, "633 nm": 57, "650 nm": 58}, "permittivity_at_633_nm": {"ε1": 1.1, "ε2": 26}, "interband_ε2": {"0.5 eV": 33, "0.75 eV": 40, "1 eV": 43, "1.25 eV": 40, "1.5 eV": 34, "2 eV": 25, "3 eV": 15, "5 eV": 12}, "colour_CIELAB": {"L*": 78, "a*": 2, "b*": 5, "C*": 5}, "sunlight_absorbed_by_an_opaque_piece_percent": 44, "daylight_through_a_10_nm_film_percent": 21, "width_of_hyperbolic_range_eV": 0.0, "absorption_of_a_small_sphere_in_water_um2_per_um3": {"400 to 700 nm": 13, "700 to 1350 nm": 3.7}, "mean_interband_ε2_from_800_to_2500_nm": 39}, "ground_state": {"method": "r²SCAN", "program": "dft", "energy_above_hull_meV_per_atom": 62, "magnetic_order": "none"}, "notes_on_the_results": {"notes": ["The free electrons' plasma energy is 2.43 eV (2.7 along b, 2.4 at 50° from c and 2.2 at 36° from a). The plasmon is given for light polarised in the direction in which the crystal conducts best. That polarisation's ε₁ first rises through zero at 0.34 eV, but with an ε₂ of 34 that is too damped to count as a plasmon. The lowest zero that is sharp, or has little loss, is the plasmon at 15.20 eV.", "Up to 8 eV, the mean ε₂ of the transitions between bands has a local peak of 44 at 1.0 eV. For light polarised in the direction in which the crystal conducts best, the ε₂ of the transitions between bands is already over 1 at 0.3 eV, the lowest energy that is looked at, so no onset is given. A clear window, in which it stays under 1 just above the plasmon, is looked for only where the plasmon lies under 5 eV.", "At 633 nm, by axis, ε is −1.5 + 22i along c, −0.22 + 28i perpendicular to the bc plane and 5.0 + 28i along b. Depending on the polarisation, the reflectance runs from 56 to 59%, a contrast of 3 points.", "The absorption of a small sphere of it in water has no strong, clear peak between 0.5 and 5 eV, but rises to 43 μm² per μm³ by 5 eV. The sphere's plasmon needs ε₁ near −3.5 and a small ε₂.", "From 3.50 eV to 4.81 eV, ε₁ is negative for one polarisation and positive for another, and that is the widest of several such stretches. But to count as hyperbolic it has to be larger in size than ε₂ in both, and no such range is 0.05 eV wide. Within that stretch it comes nearest at 3.92 eV, where ε is −2.0 + 16i along b and 2.5 + 19i at 27° from a."]}, "run_times": {"this_property": ["r²SCAN single point with independent-particle optics (7 atoms, 576 k-points, 288-point k-mesh for the optics, 108 bands, k·p interpolation between the k-points): 83 s on 4 vCPUs (AMD EPYC)."]}}